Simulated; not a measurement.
{"formula": "Sc4Pd2Ga", "space_group": "R-3m", "property": "orbital make-up of the electronic states", "method": {"name": "r²SCAN, with Löwdin's projections of the states", "program": "our DFT code", "known_error": "In our tests on 61 crystals, our DFT code and VASP agreed within 0.05 eV on a centre and 1 point on a share nine times in ten, but another choice of orbitals often changes a share by 10 to 60% of itself, and typically moves a centre by 0.1 eV, or by 0.3 for an early metal's d and 0.7 for a metal's p."}, "notes": ["Our DFT code projects the states on free atoms' orbitals, made orthogonal by Löwdin's method, and our own script averages over energy, so counts and shares are approximate.", "A shell's centre is the mean energy of the middle 80% of its filled states, over all its element's atoms, and its marks are the means around their 10% and 90% points. Its count includes its share of the bonds, so a formally empty shell has one too.", "Energies are from the Fermi level, and states are counted down to −12 eV, or −17 for Sc 3d, Ga 4s and Ga 4p. A shell may have gaps between its marks, so its centre is a mean and needn't be a level. Weight in a distant band can pull a mark far out, and the centre too.", "Densities of states are of both spins, and are converged to about 5%, except beside narrow peaks and in dips. Those at the Fermi level are averaged over about 0.1 eV, so beside a steep edge they take in its tail.", "The rest of the states lies in shells that aren't named, such as most elements' outer s, or in no orbital, as between the atoms. Most metals' empty p shells aren't projected on, so their neighbours' counts and shares take in part of that weight.", "The d shell of Sc is wide enough to take in part of the neighbours' states, so its weight in the filled states and at the Fermi level can be too high."], "structure": {"cell": {"a": 4.641, "c": 22.398}, "sites": [["Sc", "6c", 0, 0, 0.129], ["Sc", "6c", 0, 0, 0.3823], ["Pd", "6c", 0, 0, 0.2546], ["Ga", "3a", 0, 0, 0]], "relaxed_in": "r²SCAN", "starting_structure": "a calculated one from the Alexandria database"}, "values": {"filled_shells": {"Sc 3d": {"electrons_per_atom": 1.8, "centre_eV": -1.94, "lower_mark_eV": -4.3, "upper_mark_eV": -0.2}, "Pd 4d": {"electrons_per_atom": 9.2, "centre_eV": -3.88, "lower_mark_eV": -4.3, "upper_mark_eV": -3.2}, "Ga 4s": {"electrons_per_atom": 1.3, "centre_eV": -6.48, "lower_mark_eV": -7.9, "upper_mark_eV": -2.3}, "Ga 4p": {"electrons_per_atom": 2.8, "centre_eV": -2.42, "lower_mark_eV": -4.7, "upper_mark_eV": -0.7}}, "states_at_the_fermi_level_per_eV_per_atom": 0.86, "mean_states_per_eV_per_atom_in_ranges_from_the_fermi_level": {"−1.5 to 0 eV": 0.62, "−0.3 to 0 eV": 0.58, "0 to 0.3 eV": 0.64, "0 to 1.5 eV": 1.2}, "shares_at_the_fermi_level_percent": {"Sc 3d": 71, "Pd 4d": 6, "Ga 4p": 4, "Ga 4s": 1, "the rest": 17}, "states_at_the_fermi_level_per_eV_per_atom_of_its_element": {"Sc 3d": 1.07, "Pd 4d": 0.19, "Ga 4s": 0.051, "Ga 4p": 0.26}}, "ground_state": {"method": "r²SCAN", "program": "our DFT code", "energy_above_hull_meV_per_atom": 102, "magnetic_order": "none"}, "notes_on_the_results": {"notes": ["Within 1.5 eV of the Fermi level the density of states, per eV and atom and averaged over about 0.1 eV, is highest (1.71) at +0.55 eV. Within 1.5 eV of the Fermi level it is lowest (0.42) at the lower end of that range."]}, "run_times": {"this_property": ["Our DFT code, r²SCAN single point with density of states (7 atoms, 9×9×9 k-mesh, 17×17×17 k-mesh for the density of states): 19 s on 16 vCPUs (AMD EPYC)."]}}